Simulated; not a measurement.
{"material": "amorphous Ta₀.₉Be₀.₁O₂.₃₅ on GaN", "family": "amorphous insulators on GaN and silicon carbide", "design": {"channel": "GaN", "host": "Ta", "guest": "Be", "share": 0.1, "nitrogen": 0}, "what": "one cell of amorphous Ta₀.₉Be₀.₁O₂.₃₅", "formula": "Be3Ta26O68", "method": "Quenched from the melt with the learned potential PET-MAD, which also gave the vibrations, and relaxed with its cell in r²SCAN (our DFT code). The gap with vibrations is from one snapshot, so its difference from the gap at rest is noisy. A gap is at Γ. It passes over one filled level for every 20 anions, and up to as many empty ones that are spread over fewer than ten atoms. The optical permittivity is from r²SCAN in VASP.", "check_against_measurements": {"summary": "Barriers for holes were compared with 18 photoemission values from three groups, mostly of simple oxides on GaN. A change of insulator within one group's values was 0.63 eV off, against 1.03 eV for predicting no change, but among the metal oxides alone it was hardly better than predicting no change. Barriers for electrons failed the same check (1.6 eV off, no better than no change), and oxynitrides, the interface's own dipole and the other properties are unchecked.", "properties": {"barrier for holes": {"bar": "missed, with an error in a change of 0.63 eV, where 0.5 was allowed and predicting no change gives 1.03", "least_change_taken_as_resolved": "0.65 eV"}}, "failed": {"barrier for electrons": "an error in a change of 1.63 eV, against a bar of 0.50 and 1.60 for predicting no change"}}, "known_limit": "Against 12 measured cases on GaN and SiC, ten of this method's conduction edges were within about 0.8 eV, as often high as low. MgO's was about 3 eV too low, and that of an oxide of Al and Ti 1.5 eV too high. So a change in the barrier for electrons between insulators was no better than predicting none.", "caveats": ["By our own rule, a cell is partly crystallised if its cations' strongest Bragg peak is over half a perfect crystal's. Glassy ones have 0.15 to 0.4 of it, and some lie between.", "The hybrid's gaps of these glasses can miss those of real films by about 2 eV either way. Silica's is 9.9 eV against a measured 8.9 (Afanas'ev and Stesmans, 2000), and MgO's barriers on GaN are 2.3 eV for holes and 0.1 for electrons, against a measured 1.2 and 2.8 (Supardan and colleagues, 2019)."], "quench_ps": 13.8, "partly_crystallised": false, "density_g_cm3": 6.695, "optical_permittivity_zz": 3.78, "gap_ev": {"r2scan": 3.952, "hse06": 5.023, "dielectric_dependent_pbe0": 5.929, "dielectric_dependent_pbe0_with_vibrations": 5.83}, "cations": {"Be": {"anions_around": 3.333, "median_bond_angstrom": 1.535}, "Ta": {"anions_around": 5.423, "median_bond_angstrom": 1.942}}, "largest_force_left_ev_angstrom": 0.036, "structure_from_learned_potential": {"lattice_angstrom": [[11.347, 0.0, 0.0], [0.0, 11.347, 0.0], [0.0, 0.0, 11.347]], "sites_fractional": [["Be", 0.6109, 0.5709, 0.0503], ["O", 0.8201, 0.5188, 0.5349], ["O", 0.5578, 0.6059, 0.1693], ["O", 0.448, 0.7862, 0.054], ["Ta", 0.2538, 0.4617, 0.8202], ["Ta", 0.0538, 0.735, 0.2072], ["Ta", 0.2257, 0.5531, 0.3965], ["Ta", 0.084, 0.2112, 0.2997], ["O", 0.7337, 0.7947, 0.0203], ["O", 0.6414, 0.0753, 0.6041], ["O", 0.6696, 0.5789, 0.7074], ["Ta", 0.796, 0.819, 0.3162], ["O", 0.4058, 0.2856, 0.2396], ["O", 0.8685, 0.7266, 0.1889], ["O", 0.0281, 0.0648, 0.4009], ["Ta", 0.5828, 0.8308, 0.9651], ["Ta", 0.3061, 0.2996, 0.0971], ["O", 0.4116, 0.9938, 0.242], ["Ta", 0.5322, 0.6187, 0.3284], ["O", 0.8227, 0.9057, 0.4639], ["O", 0.1182, 0.8432, 0.7773], ["O", 0.5076, 0.1341, 0.396], ["O", 0.091, 0.5984, 0.3102], ["O", 0.2858, 0.927, 0.4295], ["O", 0.8223, 0.4478, 0.2985], ["Ta", 0.1331, 0.0276, 0.0838], ["O", 0.0223, 0.6468, 0.0649], ["O", 0.0512, 0.8914, 0.1363], ["Ta", 0.9867, 0.9334, 0.4833], ["Ta", 0.5326, 0.3046, 0.3528], ["Be", 0.5622, 0.0539, 0.4955], ["O", 0.4218, 0.3353, 0.4804], ["O", 0.5726, 0.3626, 0.7857], ["O", 0.5907, 0.6542, 0.9311], ["Ta", 0.332, 0.0719, 0.3744], ["Ta", 0.5577, 0.5284, 0.8211], ["O", 0.3178, 0.3537, 0.7148], ["Ta", 0.5875, 0.2844, 0.9342], ["O", 0.7412, 0.2888, 0.9955], ["O", 0.9766, 0.9892, 0.6415], ["Ta", 0.1955, 0.7486, 0.6612], ["O", 0.9706, 0.2997, 0.3783], ["O", 0.2588, 0.6736, 0.5038], ["O", 0.6795, 0.7118, 0.3527], ["O", 0.5714, 0.8828, 0.8027], ["O", 0.2286, 0.1755, 0.0333], ["Ta", 0.4125, 0.8074, 0.491], ["O", 0.5958, 0.9742, 0.0388], ["O", 0.0116, 0.1392, 0.1604], ["O", 0.3629, 0.5451, 0.3134], ["O", 0.5672, 0.4532, 0.9815], ["O", 0.1851, 0.6009, 0.7419], ["Ta", 0.9524, 0.8774, 0.7702], ["O", 0.2036, 0.075, 0.2463], ["Ta", 0.7748, 0.3978, 0.1505], ["Ta", 0.3574, 0.8534, 0.1734], ["O", 0.2681, 0.9357, 0.0539], ["O", 0.22, 0.2096, 0.4067], ["O", 0.2941, 0.4266, 0.9827], ["O", 0.3423, 0.819, 0.6526], ["O", 0.9196, 0.229, 0.8443], ["O", 0.6937, 0.2836, 0.4354], ["O", 0.2221, 0.7611, 0.2093], ["O", 0.577, 0.4685, 0.3751], ["O", 0.7329, 0.9374, 0.2305], ["Ta", 0.8301, 0.3688, 0.4547], ["O", 0.8927, 0.7477, 0.6829], ["Ta", 0.2841, 0.2771, 0.5621], ["Be", 0.7096, 0.9951, 0.1099], ["O", 0.809, 0.976, 0.793], ["Ta", 0.6577, 0.018, 0.7524], ["O", 0.4295, 0.7709, 0.3148], ["Ta", 0.8655, 0.6835, 0.0091], ["O", 0.0889, 0.8102, 0.5494], ["O", 0.8404, 0.6021, 0.8655], ["O", 0.4045, 0.5609, 0.7916], ["Ta", 0.9969, 0.3081, 0.7208], ["O", 0.4536, 0.2444, 0.0162], ["O", 0.1727, 0.3236, 0.2066], ["O", 0.1126, 0.3822, 0.831], ["O", 0.7563, 0.5459, 0.0728], ["O", 0.5211, 0.9246, 0.4942], ["O", 0.4996, 0.6711, 0.5005], ["O", 0.8845, 0.2916, 0.5961], ["O", 0.0295, 0.0635, 0.955], ["O", 0.8019, 0.0742, 0.0517], ["Ta", 0.8366, 0.5874, 0.6922], ["O", 0.1243, 0.2437, 0.6387], ["O", 0.6107, 0.1388, 0.8471], ["Ta", 0.9109, 0.1809, 0.0104], ["O", 0.6413, 0.3174, 0.2063], ["O", 0.345, 0.124, 0.5526], ["O", 0.1998, 0.4235, 0.4903], ["O", 0.9788, 0.8149, 0.3462], ["O", 0.932, 0.8129, 0.9213], ["O", 0.9191, 0.3254, 0.107], ["O", 0.9521, 0.4739, 0.7137]]}, "structure_after_r2scan": {"lattice_angstrom": [[11.575, -0.133, 0.102], [-0.133, 11.454, 0.238], [0.102, 0.238, 10.895]], "sites_fractional": [["Be", 0.6107, 0.5728, 0.0428], ["O", 0.8071, 0.4996, 0.5254], ["O", 0.5584, 0.6083, 0.1652], ["O", 0.4427, 0.794, 0.0503], ["Ta", 0.2553, 0.4679, 0.8254], ["Ta", 0.0508, 0.7358, 0.2099], ["Ta", 0.2247, 0.5609, 0.4044], ["Ta", 0.0765, 0.2003, 0.3088], ["O", 0.7335, 0.7825, 0.0112], ["O", 0.6606, 0.0695, 0.5959], ["O", 0.6755, 0.5913, 0.6971], ["Ta", 0.7918, 0.8063, 0.3218], ["O", 0.3942, 0.2554, 0.2497], ["O", 0.8709, 0.7272, 0.1864], ["O", 0.0193, 0.0485, 0.3996], ["Ta", 0.5857, 0.825, 0.9619], ["Ta", 0.3013, 0.2925, 0.1], ["O", 0.4086, 0.0023, 0.2329], ["Ta", 0.5276, 0.6143, 0.3313], ["O", 0.8142, 0.8997, 0.4645], ["O", 0.1282, 0.8672, 0.7893], ["O", 0.5064, 0.1247, 0.4057], ["O", 0.0924, 0.598, 0.312], ["O", 0.3048, 0.9302, 0.4326], ["O", 0.8091, 0.4336, 0.293], ["Ta", 0.1415, 0.0295, 0.0856], ["O", 0.0228, 0.6549, 0.0607], ["O", 0.0513, 0.8951, 0.1344], ["Ta", 0.9757, 0.9165, 0.4944], ["Ta", 0.5295, 0.2981, 0.3573], ["Be", 0.5744, 0.0404, 0.495], ["O", 0.4156, 0.3295, 0.4809], ["O", 0.572, 0.3661, 0.7741], ["O", 0.5793, 0.6537, 0.9224], ["Ta", 0.3356, 0.0808, 0.3761], ["Ta", 0.5607, 0.5311, 0.8055], ["O", 0.3103, 0.3511, 0.7231], ["Ta", 0.5849, 0.2836, 0.928], ["O", 0.7387, 0.2801, 0.9955], ["O", 0.9771, 0.9872, 0.6501], ["Ta", 0.1963, 0.7636, 0.6771], ["O", 0.9622, 0.288, 0.3781], ["O", 0.2565, 0.677, 0.5147], ["O", 0.678, 0.6953, 0.3607], ["O", 0.5865, 0.8844, 0.795], ["O", 0.2237, 0.1807, 0.0184], ["Ta", 0.4186, 0.8047, 0.4986], ["O", 0.606, 0.9687, 0.0302], ["O", 0.0151, 0.1445, 0.151], ["O", 0.3593, 0.5514, 0.3156], ["O", 0.5825, 0.4512, 0.9759], ["O", 0.1896, 0.6154, 0.7655], ["Ta", 0.9852, 0.9482, 0.8204], ["O", 0.2007, 0.0721, 0.2446], ["Ta", 0.7597, 0.3972, 0.1402], ["Ta", 0.3573, 0.8589, 0.1766], ["O", 0.268, 0.9433, 0.0471], ["O", 0.2098, 0.2007, 0.4145], ["O", 0.2955, 0.4313, 0.9927], ["O", 0.3466, 0.8212, 0.6636], ["O", 0.9245, 0.2415, 0.8513], ["O", 0.6799, 0.2745, 0.4419], ["O", 0.2181, 0.7729, 0.2191], ["O", 0.5678, 0.4624, 0.3735], ["O", 0.7223, 0.9193, 0.2323], ["Ta", 0.8204, 0.3544, 0.4579], ["O", 0.8991, 0.7308, 0.6168], ["Ta", 0.2787, 0.2743, 0.5709], ["Be", 0.7092, 0.9891, 0.1119], ["O", 0.8204, 0.0042, 0.8114], ["Ta", 0.6726, 0.0248, 0.7562], ["O", 0.4366, 0.7741, 0.3136], ["Ta", 0.8681, 0.6828, 1.0], ["O", 0.1059, 0.8279, 0.5519], ["O", 0.8569, 0.6021, 0.8526], ["O", 0.4082, 0.5531, 0.7744], ["Ta", 0.0006, 0.3248, 0.7186], ["O", 0.4482, 0.249, 0.0092], ["O", 0.1695, 0.3145, 0.2072], ["O", 0.112, 0.3925, 0.8362], ["O", 0.7561, 0.5506, 0.0667], ["O", 0.5358, 0.9115, 0.5013], ["O", 0.4917, 0.6629, 0.5074], ["O", 0.8779, 0.2853, 0.6074], ["O", 0.0318, 0.0581, 0.9387], ["O", 0.8059, 0.0727, 0.0664], ["Ta", 0.8452, 0.5915, 0.672], ["O", 0.1181, 0.245, 0.6445], ["O", 0.6076, 0.1431, 0.8413], ["Ta", 0.9031, 0.1913, 0.0193], ["O", 0.623, 0.317, 0.2002], ["O", 0.3368, 0.1241, 0.5631], ["O", 0.2023, 0.423, 0.4941], ["O", 0.9718, 0.8012, 0.3555], ["O", 0.9287, 0.8163, 0.9042], ["O", 0.9073, 0.3302, 0.1104], ["O", 0.9727, 0.4853, 0.6793]]}, "run_times": ["r²SCAN and HSE06 on the channel's crystal in our DFT code (4 atoms): 11 s on 16 vCPUs (Intel Xeon).", "melt, quench and vibrations of the glass with PET-MAD, 6 runs (97 atoms): 1,395 to 1,918 s each on 4 vCPUs (AMD EPYC).", "r²SCAN relaxation of the glass in our DFT code, 6 runs (97 atoms): 263 to 558 s each on 16 vCPUs (AMD EPYC, Intel Xeon).", "levels of the glass in our DFT code, once with HSE06 and twice with dielectric-dependent PBE0, 6 runs (97 atoms): 185 to 330 s each on 16 vCPUs (AMD EPYC).", "melt and quench of the insulator on the channel with PET-MAD, 10 runs (281 atoms): 1,075 to 1,841 s each on 16 vCPUs (AMD EPYC).", "r²SCAN relaxation of the stack in our DFT code, 10 runs (371 atoms): 356 to 1,646 s each on 16 vCPUs (Intel Xeon)."]}